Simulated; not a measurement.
{"formula": "MgPd5As2", "space_group": "C2/m", "property": "optical response and colour of a metal", "method": {"name": "r²SCAN", "program": "dft", "known_error": "In our tests on 21 metals, its reflectance near 633 nm missed the measured one by 4 percentage points in the median, but by 19 to 28 in copper, TiN and AuAl₂, and in an earlier test by 38 in VN."}, "notes": ["The spectrum is that of independent particles, without local fields or spin–orbit coupling. The free electrons' damping isn't calculated, but taken as 0.1 eV. The transitions between bands are smeared by 0.1 eV, and their lifetimes, which would smooth peaks and dips, are left out.", "A reflectance is a flat surface's at normal incidence, and the colour is that of its mirror reflection in daylight. They and ε are means over polarisations. The film is free-standing and has that mean ε, and the sunlight is AM1.5G. The sphere is far smaller than the wavelength, and a value for a range is a mean over photon energy.", "The lowest plasmon is taken as the first energy at which ε₁ rises through zero with an ε₂ under 2, or under 5 if that zero is sharp."], "structure": {"cell": {"a": 8.732, "b": 4.32, "c": 7.113, "beta": 110.17}, "sites": [["Mg", "2a", 0, 0, 0], ["Pd", "2c", 0, 0, 0.5], ["Pd", "4i", 0.2634, 0, 0.3452], ["Pd", "4i", 0.3161, 0, 0.9409], ["As", "4i", 0.4635, 0, 0.7032]], "relaxed_in": "r²SCAN", "starting_structure": "a calculated one from the Alexandria database"}, "values": {"unscreened_plasma_energy_of_free_electrons_eV": 4.02, "least_unscreened_plasma_energy_over_polarisations_eV": 3.7, "polarisation_of_plasmon_and_onset": "in the direction in which the crystal conducts best", "lowest_plasmon_eV": null, "interband_onset_eV": null, "reflectance_percent": {"450 nm": 48, "550 nm": 54, "633 nm": 56, "650 nm": 57}, "permittivity_at_633_nm": {"ε1": -4.1, "ε2": 18}, "interband_ε2": {"0.5 eV": 66, "0.75 eV": 53, "1 eV": 34, "1.25 eV": 30, "1.5 eV": 25, "2 eV": 17, "3 eV": 10, "5 eV": 6.9}, "plasmonic_quality_−ε1/ε2_at_633_nm": 0.23, "colour_CIELAB": {"L*": 78, "a*": 1, "b*": 5, "C*": 5}, "sunlight_absorbed_by_an_opaque_piece_percent": 40, "daylight_through_a_10_nm_film_percent": 29, "width_of_hyperbolic_range_eV": 0.0, "absorption_of_a_small_sphere_in_water_um2_per_um3": {"400 to 700 nm": 20, "700 to 1350 nm": 5.3}, "mean_interband_ε2_from_800_to_2500_nm": 40}, "ground_state": {"method": "r²SCAN", "program": "dft", "energy_above_hull_meV_per_atom": 102, "magnetic_order": "none"}, "notes_on_the_results": {"notes": ["The free electrons' plasma energy is 4.02 eV (4.3 along b, 4.0 along a and 3.7 perpendicular to the ab plane). The plasmon is given for light polarised in the direction in which the crystal conducts best. That polarisation's ε₁ first rises through zero at 2.96 eV, but with an ε₂ of 8.8 that is too damped to count as a plasmon. That polarisation has no plasmon up to 24 eV.", "For light polarised in the direction in which the crystal conducts best, the ε₂ of the transitions between bands is already over 1 at 0.3 eV, the lowest energy that is looked at, so no onset is given.", "At 633 nm, depending on the polarisation, the reflectance runs from 52 to 60%, a contrast of 9 points by the unrounded values.", "The absorption of a small sphere of it in water has no strong, clear peak between 0.5 and 5 eV, but rises to 62 μm² per μm³ by 5 eV. The sphere's plasmon needs ε₁ near −3.5 and a small ε₂.", "From 3.14 eV to 7.79 eV, ε₁ is negative for one polarisation and positive for another, and that is the widest of several such stretches. But to count as hyperbolic it has to be larger in size than ε₂ in both, and no such range is 0.05 eV wide. Within that stretch it comes nearest at 4.68 eV, where ε is −1.6 + 7.8i at 40° from a and 1.1 + 6.3i along b."]}, "run_times": {"this_property": ["r²SCAN single point with independent-particle optics (8 atoms, 480 k-points, 240-point k-mesh for the optics, 130 bands, k·p interpolation between the k-points): 2.0 min on 4 vCPUs (Intel Xeon)."]}}